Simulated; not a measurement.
{"fragment": "AlCl", "formula": "AlCl", "face": "RuAl(110)", "about": "Part of a network of reactions for the thermal atomic layer deposition of RuAl on itself. The slab was cut from the crystal at rev-vdW-DF2's lattice (a = 2.993 Å), and is 6.3 Å thick, with its lowest 50% of atoms held and Al and Ru outermost. In rev-vdW-DF2 its surface energy is 42% above that of the lowest face that was tried, (100), at chemical potentials midway between those of the film's equilibria with its two neighbouring solids. In rev-vdW-DF2's tests of this slab with Cl, CO and an adatom, a finer k-mesh than the energies' moved an energy of adsorption by up to 0.007 eV (0.4%), a wider cell (where the site was the same) by 0.01 eV (0.6%), and more held layers by 0.05 eV (2.7%), where the percentages are of those energies' mean size. The clean slab has no moment in rev-vdW-DF2, but r²SCAN+rVV10 has a magnetic state that is 1 meV an atom lower, which isn't used.", "method": "Plane-wave PAW DFT. rev-vdW-DF2 made the structures and vibrations, from starts that learned potentials proposed, and r²SCAN+rVV10, optB88-vdW and RPBE are single points on those structures. optB88-vdW is close kin to rev-vdW-DF2, so their agreement shows little, and RPBE has no dispersion, so it binds large fragments too weakly. A star marks what is adsorbed. Each fragment is alone in its cell on a clean face, where a film that grows is crowded and rough. Energies are electronic, with no zero-point energy unless they say so. The slab is Al32Ru32, with its lowest 32 atoms held, in a cell of 1.01 nm² by 22.5 Å, with a dipole correction. Its k-mesh is 2×2 shifted for structures and 3×3 for energies, which are extrapolated from a Gaussian smearing of 0.2 eV. Each energy had a search for lower electronic states. rev-vdW-DF2's also tested for a magnet, and the other methods have spin only where it found one. Free molecules and solids were relaxed in rev-vdW-DF2 too, in cells and meshes of their own, and each method has one cutoff for them and the slab. Atoms count as bonded within 1.22 times the sum of their covalent radii plus 0.1 Å, and hollows of different stacking aren't told apart. Wavenumbers are with the slab held still, so by the reduced mass the stretch of a bond to one of its atoms is too low, by up to about half where that atom is much the lighter.", "search": "The learned potential PET-MAD relaxed 40 starts, which were made by docking it at random sites. It then tried 16 changes to the lowest. Another learned potential relaxed 48 more starts. DFT relaxed 2 of the proposed structures.", "known_errors": ["Against 9 binding energies of H, O and small molecules on Ru, Rh and Ir, derived from measurements, the mean absolute error was 0.33 eV (29% of the mean size) in rev-vdW-DF2, 0.49 (43%) in r²SCAN+rVV10, 0.33 (29%) in optB88-vdW and 0.29 (25%) in RPBE. In rev-vdW-DF2, all of them were too strong. RPBE's error is mostly that of NH₃ and two alkanes, which it binds too weakly or not at all. In rev-vdW-DF2, 7 differences between them of over 0.2 eV (0.61 on average) were 25% off, and 100% had the right sign. So rev-vdW-DF2 missed our pass mark (0.2 eV and 25%, with differences under 50% off and 85% right in sign). Trends between faces are barely tested. No measured case had a halogen, a precursor or a large ligand, or was on Mo or a compound.", "In all 26 whole reactions that were checked against tabulated enthalpies (of metal halides, carbonyls and RuO₄), all four methods put the way from the gaseous precursor to the film too far uphill, by a mean 1.6 to 1.9 eV a molecule (47% to 57% of the mean size). Their spread doesn't show this error, and how it's shared among the steps is unknown.", "A random 75 early fragments were searched again, about three times as hard and from another seed. In rev-vdW-DF2 that found a state over 0.1 eV lower (3% of a mean formation energy) in 6 of them, by at most 0.8 eV. The larger ones among them had had about 50 to 65 starts on PET-MAD, where later ones have 112."], "first_starts_that_became_something_else_on_PET-MAD": {"Al* + Cl*": 5}, "adsorption_energy_eV": {"reaction": "AlCl(g) → AlCl*", "rev-vdW-DF2": -3.02, "r²SCAN+rVV10": -3.54, "optB88-vdW": -2.95, "RPBE": -2.63, "range": "0.91 eV, 30% of their mean size (0.59 eV without RPBE)", "signs": "agree"}, "formation_energy_eV": {"reaction": "Al(solid) + HCl(g) → AlCl* + 0.5 H2(g)", "rev-vdW-DF2": -2.63, "r²SCAN+rVV10": -2.77, "optB88-vdW": -2.75, "RPBE": -2.29, "range": "0.48 eV, 18% of their mean size (0.14 eV without RPBE)", "signs": "agree"}, "desorption": {"about": "Whole, by detailed balance with an ideal gas, assuming that every collision sticks with no barrier, on 15 sites a nm². It may react sooner. The adsorbate's atoms vibrate harmonically on a rigid slab, with imaginary modes and those under 50 cm⁻¹ raised to that, which understates the entropy of what is loosely bound.", "°C": [200, 300, 400], "rev-vdW-DF2_zero_point_change_on_adsorbing_eV": 0.05, "free_energy_of_adsorption_at_10_Pa_eV": {"rev-vdW-DF2": [-1.83, -1.6, -1.37], "r²SCAN+rVV10": [-2.36, -2.12, -1.89], "optB88-vdW": [-1.76, -1.53, -1.3], "RPBE": [-1.45, -1.21, -0.98]}, "log10_rate_constant_per_s": {"rev-vdW-DF2": [-15.5, -10.1, -6.3], "r²SCAN+rVV10": [-21.1, -14.7, -10.2], "optB88-vdW": [-14.8, -9.5, -5.8], "RPBE": [-11.4, -6.7, -3.4], "range": [9.7, 8.0, 6.8], "range_without_RPBE": [6.3, 5.2, 4.4]}}, "in_rev-vdW-DF2": {"bonded": "Al to 2 Al and 2 Ru", "bonds_to_the_slab_Å": {"Al1–Ru(s)": [2.45, 2.45], "Al1–Al(s)": [2.84, 2.84]}, "own_bonds_Å": {"Al1–Cl2": 2.11}, "bader_charge_e": 0.88, "bader_charges_e": {"Al1": 1.68, "Cl2": -0.81}, "work_function_eV": {"clean": 4.91, "with_it": 5.37}, "d_band_centre_of_the_bonded_atoms_when_clean_eV": -0.83, "largest_move_of_a_slab_atom_Å": 0.09, "wavenumbers_cm-1": "37 47 161 177 186 554", "poses_and_their_eV_above_it_on_the_structures_mesh": [["Al to 2 Al and 2 Ru", 0.0], ["Al to 2 Al and 2 Ru; Cl to 1 Ru", 0.36]], "structure_Å": "Al1 0.00 0.00 1.90; Cl2 0.01 0.01 4.00; Al(s) -1.71 1.21 -0.02; Al(s) 1.71 -1.21 -0.02; Ru(s) -0.91 -1.28 0.01; Ru(s) 0.91 1.28 0.01"}, "run_times": ["a search for a fragment's poses with the learned potential PET-MAD (66 atoms): 106 s on 16 vCPUs (AMD EPYC).", "relaxations with a learned potential, and not DFT (66 atoms): 5 s on one shared H100.", "rev-vdW-DF2 relaxation of a slab, 3 runs (64 to 66 atoms): 22 to 124 s each on 16 vCPUs (AMD EPYC, Intel Xeon).", "rev-vdW-DF2 single point on a slab, with a search for lower electronic states, 3 runs (64 to 66 atoms): 40 to 566 s each on 16 vCPUs (AMD EPYC, Intel Xeon).", "r²SCAN+rVV10 single point on a slab, with a search for lower electronic states, 2 runs (64 to 66 atoms): 60 to 75 s each on 16 vCPUs (AMD EPYC).", "optB88-vdW single point on a slab, with a search for lower electronic states, 2 runs (64 to 66 atoms): 53 to 61 s each on 16 vCPUs (Intel Xeon).", "RPBE single point on a slab, with a search for lower electronic states, 2 runs (64 to 66 atoms): 20 to 22 s each on 16 vCPUs (AMD EPYC, Intel Xeon).", "rev-vdW-DF2 force constants of an adsorbate by finite differences in the DFT code (66 atoms): 79 s on 16 vCPUs (AMD EPYC)."]}